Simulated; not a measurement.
{"formula": "Pt14CuGe", "space_group": "Cmmm", "property": "optical response and colour of a metal", "method": {"name": "r²SCAN", "program": "dft", "known_error": "In our tests on 21 metals, its reflectance near 633 nm missed the measured one by 4 percentage points in the median, but by 19 to 28 in copper, TiN and AuAl₂, and in an earlier test by 38 in VN."}, "notes": ["The spectrum is that of independent particles, without local fields or spin–orbit coupling. The free electrons' damping isn't calculated, but taken as 0.1 eV. The transitions between bands are smeared by 0.1 eV, and their lifetimes, which would smooth peaks and dips, are left out.", "A reflectance is a flat surface's at normal incidence, and the colour is that of its mirror reflection in daylight. They and ε are means over polarisations. The film is free-standing and has that mean ε, and the sunlight is AM1.5G. The sphere is far smaller than the wavelength, and a value for a range is a mean over photon energy.", "The lowest plasmon is taken as the first energy at which ε₁ rises through zero with an ε₂ under 2, or under 5 if that zero is sharp. The strongest peak of energy loss can lie far higher. Over 8 eV ε₁ often grazes zero, so the plasmon can be many eV wide, and another zero could have counted. Its energy hasn't been tested against measurement."], "values": {"unscreened_plasma_energy_of_free_electrons_eV": 6.6, "least_unscreened_plasma_energy_over_polarisations_eV": 5.83, "polarisation_of_plasmon_and_onset": "along a", "lowest_plasmon_eV": 21.58, "interband_onset_eV": null, "reflectance_percent": {"450 nm": 65, "550 nm": 72, "633 nm": 75, "650 nm": 76}, "permittivity_at_633_nm": {"ε1": -19, "ε2": 19}, "interband_ε2": {"0.5 eV": 130, "0.75 eV": 71, "1 eV": 46, "1.25 eV": 32, "1.5 eV": 27, "2 eV": 18, "3 eV": 11, "5 eV": 5.9}, "plasmonic_quality_−ε1/ε2_at_633_nm": 1.0, "colour_CIELAB": {"L*": 88, "a*": 0, "b*": 6, "C*": 6}, "sunlight_absorbed_by_an_opaque_piece_percent": 22, "daylight_through_a_10_nm_film_percent": 21, "width_of_hyperbolic_range_eV": 0.0, "absorption_of_a_small_sphere_in_water_um2_per_um3": {"400 to 700 nm": 14, "700 to 1350 nm": 2.2}, "mean_interband_ε2_from_800_to_2500_nm": 54}, "structure": {"cell": {"a": 5.45, "b": 9.46, "c": 9.444}, "sites": [["Pt", "2a", 0, 0, 0], ["Pt", "2b", 0.5, 0, 0], ["Pt", "4e", 0.25, 0.25, 0], ["Pt", "4f", 0.25, 0.25, 0.5], ["Pt", "8n", 0, 0.2525, 0.2508], ["Pt", "8o", 0.2478, 0, 0.2647], ["Cu", "2c", 0.5, 0, 0.5], ["Ge", "2d", 0, 0, 0.5]], "relaxed_in": "r²SCAN", "starting_structure": "a guess, made by putting other elements into a known structure and scaling its cell"}, "ground_state": {"method": "r²SCAN", "program": "dft", "energy_above_hull_meV_per_atom": 45, "magnetic_order": "none"}, "notes_on_the_results": {"notes": ["The free electrons' plasma energy is 6.60 eV (7.0 along a, 6.9 along b and 5.8 along c). The plasmon is given for light polarised along a, where the crystal conducts best. That polarisation's ε₁ first rises through zero at 6.34 eV, but with an ε₂ of 4.7 that is too damped to count as a plasmon. With such a loss a zero counts only if its width is under a fifth of its energy, and this one's width is 3.71 eV. The lowest zero that is sharp, or has little loss, is the plasmon at 21.58 eV.", "For light polarised along a, the ε₂ of the transitions between bands is already over 1 at 0.3 eV, the lowest energy that is looked at, so no onset is given. A clear window, in which it stays under 1 just above the plasmon, is looked for only where the plasmon lies under 5 eV.", "At 633 nm, depending on the polarisation, it reflects 78% along a, 74% along b and 74% along c, a contrast of 4 points.", "The absorption of a small sphere of it in water has no strong, clear peak between 0.5 and 5 eV, but rises to 82 μm² per μm³ by 5 eV. The sphere's plasmon needs ε₁ near −3.5 and a small ε₂.", "From 6.82 eV to 7.66 eV, ε₁ is negative for one polarisation and positive for another, and that is the widest of several such stretches. But to count as hyperbolic it has to be larger in size than ε₂ in both, and no such range is 0.05 eV wide. Within that stretch it comes nearest at 7.16 eV, where ε is 0.54 + 5.5i along a, −0.01 + 4.8i along b and −0.20 + 5.0i along c.", "The remaining notes are on the crystal's structure and ground state.", "The crystal's relaxation began in space group Amm2 with 16 atoms in the primitive cell, and ended within 0.03 Å of the higher symmetry of space group Cmmm."]}, "run_times": {"this_property": ["r²SCAN single point with independent-particle optics (16 atoms, 256 k-points, 290 bands, k·p interpolation between the k-points): 19 min on 4 vCPUs (Intel Xeon)."]}}